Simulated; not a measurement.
{"formula": "ScHBrCl", "space_group": "P6_3mc", "property": "spin–orbit splittings at the band edges", "method": {"name": "r²SCAN with spin–orbit coupling", "program": "dft", "known_error": "In our tests on 11 semiconductors with no atom heavier than tellurium, r²SCAN's split-off energies were typically 5% under the measured ones (in Carrier and Wei, arXiv:cond-mat/0403409), while its gaps are usually too narrow, and its spin splittings have had only one test against measurement (Sakano et al., arXiv:1205.3005)."}, "notes": ["The bands, and so the gap, were made self-consistent with spin–orbit coupling, with no atom moved.", "Coordinates of k are in the reciprocal axes of the conventional cell.", "The remaining notes are on the crystal's structure and ground state.", "The gap of a halide in r²SCAN+rVV10 is typically 25 to 35% too narrow, by our tests."], "values": {"r²SCAN_gap_without_the_coupling_eV": 3.12, "r²SCAN_gap_with_the_coupling_eV": 3.06, "valence_top_at": "near k = (0.03, 0.03, 0)", "conduction_bottom_at": "near k = (0.11, 0.08, 0)", "valence_spin_splitting_meV": 72, "valence_spin_splitting_coefficient_α_eV_Å": 0.45, "conduction_spin_splitting_meV": 13}, "structure": {"cell": {"a": 3.528, "c": 13.355}, "sites": [["Sc", "2a", 0, 0, 0], ["H", "2b", "1/3", "2/3", 0.0021], ["Br", "2b", "1/3", "2/3", 0.6391], ["Cl", "2b", "1/3", "2/3", 0.3748]], "relaxed_in": "r²SCAN+rVV10", "starting_structure": "a calculated one from the Open Quantum Materials Database"}, "ground_state": {"method": "r²SCAN+rVV10", "program": "dft", "energy_above_hull_meV_per_atom": 4, "magnetic_order": "none"}, "notes_on_the_results": {"notes": ["Without the coupling, neither edge is a threefold level that lies clear of the other bands, so no split-off energy is given.", "Spins at the valence edge: the band's two branches lie 72 meV apart. The edge lies 0.099 Å⁻¹ from Γ, where time reversal makes them meet, and 34 meV higher than the band there. Near Γ they part by 2αk, with a linear coefficient α of 0.45 eV Å across [0 0 1] and next to nothing along it. The spins circle round the point at right angles to k, in Rashba's pattern. Their component along any one axis makes up at most 50% of their squared length, with each direction of k weighted by its splitting squared. Rashba's pattern makes up 100% of the spins' squared length, with the same weights.", "Spins at the conduction edge: the band's two branches lie 13 meV apart. The edge is a valley away from the k-points at which time reversal makes them meet, so it has no linear coefficient. Of such points the band comes nearest to the edge at Γ, 84 meV higher, near which its branches part by 2αk, with α of 0.07 eV Å across [0 0 1] and next to nothing along it."]}, "run_times": {"this_property": ["r²SCAN single point, 2 runs (8 atoms): 5 s (98 k-points) and 8 s (363 k-points) on 4 vCPUs (Intel Xeon).", "r²SCAN single point with band energies, 2 runs (8 atoms, 98 k-points): 8 s (bands at 14 k-points) and 11 s (bands at 53 k-points) on 4 vCPUs (Intel Xeon).", "r²SCAN+SOC single point with band energies (8 atoms, 98 k-points, with a search for the band edges over many further k-points): 9 s on 16 vCPUs (AMD EPYC).", "Together these used 4.5 vCPU-minutes."]}}